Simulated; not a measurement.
{"formula": "BaCo2(PO4)2", "space_group": "R-3", "property": "band gap", "method": {"name": "HSE06, without phonons or spin–orbit coupling", "program": "dft", "known_error": "In our tests on 44 magnetic insulators of 3d metals, HSE06 missed the measured gap, mostly an edge of absorption, by 0.7 eV on average, and was usually too wide."}, "notes": ["The least direct gap is taken within one spin.", "HSE06's band edges were sought on its k-mesh, at points where the ground state's bands lie at or near their edges, and where its own levels pointed to a narrower gap. So a place that symmetry doesn't fix is usually taken from those bands, and is only rough.", "Excitations within a partly filled d shell can absorb light far below this gap.", "Coordinates of k are in the reciprocal axes of the conventional cell.", "The remaining notes are on the crystal's structure and ground state.", "r²SCAN+U can choose the wrong magnetic order, or give one to a crystal that really has none."], "caution": "Some of these results are doubtful; see the notes after them.", "values": {"band_gap_eV": 3.95, "gap_type": "indirect", "valence_top_at": "near k = (0.33, 0.33, 0)", "conduction_bottom_at": "Γ", "least_direct_gap_eV": 4.29, "least_direct_gap_at": "near k = (0.29, 0.29, 0)", "sizes_of_the_largest_moments_within_atomic_spheres_μB": {"Co": 2.64}}, "structure": {"cell": {"a": 4.86, "c": 23.265}, "sites": [["Ba", "3a", 0, 0, 0], ["Co", "6c", 0, 0, 0.1703], ["P", "6c", 0, 0, 0.4256], ["O", "6c", 0, 0, 0.3605], ["O", "18f", 0.0116, 0.309, 0.5526]], "relaxed_in": "r²SCAN+U (U = 2.3 eV on Co)", "starting_structure": "a measured one from the Crystallography Open Database"}, "ground_state": {"method": "r²SCAN+U", "program": "dft", "energy_above_hull_meV_per_atom": 0, "band_gap_eV": 2.86, "magnetic_order": "ferromagnetic", "kind_of_order_is_decided_in_this_method": false}, "notes_on_the_results": {"notes": ["Both edges belong to the minority spin.", "HSE06's state is the lower of two that were found with the d or f orbitals filled differently, by 129 meV per atom.", "The remaining notes are on the crystal's structure and ground state.", "The magnetic order is undecided, since the lowest states are too close to rank with confidence."]}, "run_times": {"this_property": ["HSE06 single point with band energies, 2 runs (13 atoms, 49 k-points, bands at 2 k-points, spin-polarised): 63 s to 1.9 min each on 16 vCPUs (AMD EPYC).", "PBEsol+U single point, 4 runs (13 atoms, 25 k-points, spin-polarised): 4 to 67 s each on 4 vCPUs (AMD EPYC), summing to 2.2 min.", "PBEsol+U search for the lowest filling of the orbitals (13 atoms, 25 k-points, spin-polarised, light settings): 1.9 min on 4 vCPUs (Intel Xeon).", "Together these used 64 vCPU-minutes."]}}